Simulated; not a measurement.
{"formula": "Nb4VMo", "space_group": "P-3m1", "property": "magnetic moments under pressure", "method": {"name": "r²SCAN, from cells of slightly less and more volume with the shape and atoms relaxed, at 0 K", "program": "dft", "known_error": "In our tests of r²SCAN on three strongly magnetic metals, the net moment's fall with pressure was within 12% of the measured one in two of them, but three times too small in YFe₂, and in 29 crystals whose d ln m/d ln V was 1 or more, another meta-GGA found no magnetic order in half, and typically differed by a factor of two in the rest."}, "notes": ["The remaining notes are on the crystal's structure and ground state.", "r²SCAN can give a metal moments that are too large, or that the real one lacks, and can choose the wrong order."], "caution": "The crystal's structure or ground state is in some doubt; see the notes after the results.", "values": {"log_moment_slope_with_log_volume": 7.14, "hydrostatic_bulk_modulus_GPa": 171}, "structure": {"cell": {"a": 4.534, "c": 5.695}, "sites": [["Nb", "2d", "1/3", "2/3", 0.1583], ["Nb", "2d", "1/3", "2/3", 0.6646], ["V", "1a", 0, 0, 0], ["Mo", "1b", 0, 0, 0.5]], "relaxed_in": "r²SCAN", "starting_structure": "a calculated one from the Alexandria database"}, "ground_state": {"method": "r²SCAN", "program": "dft", "energy_above_hull_meV_per_atom": 65, "magnetic_order": "ferromagnetic", "kind_of_order_is_decided_in_this_method": false}, "notes_on_the_results": {"notes": ["With 2% less and more volume (steps of 0.02 in ln V), and the shape and atoms relaxed, in the same magnetic order, the pressure changes by +3.52 and −3.33 GPa, which is a bulk modulus of 171 GPa. Each 1% of volume changes a by 0.24% and c by 0.53%.", "The integral of the spin density's size, which is 0.26 μB per atom, changes by −15.83% when squeezed and by +12.74% when stretched, so d ln m/d ln V is 7.14. The net moment changes by −0.148 and +0.078 μB per formula unit.", "The remaining notes are on the crystal's structure and ground state.", "The magnetic order is undecided, since the lowest states are too close to rank with confidence."]}, "run_times": {"this_property": ["r²SCAN relaxation in a fixed cell, 7 runs (6 atoms, 972 k-points, spin-polarised): from 16 s to 29 s (both of those: 3 steps) on 16 vCPUs (Intel Xeon), summing to 2.4 min."]}}